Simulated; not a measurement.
{"formula": "Pd5Cu4Au", "space_group": "P4/mmm", "property": "Mössbauer parameters", "of": {"nucleus": "197Au"}, "method": {"name": "r²SCAN", "program": "dft", "known_error": "Those of linear gold(I) were 11 to 38% too small, and those of square-planar gold(III) up to 1.9 mm/s off, most of all where the measured one is near zero."}, "notes": ["Spin–orbit coupling is left out, which can move the gradients at and beside Au. In our tests it moved some heavy elements' by next to nothing, and Bi's in Bi₂Se₃ by over half."], "values": {"sites": {"Au": {"isomer_shift_mm_per_s": null, "quadrupole_splitting_mm_per_s": 0.03, "Vzz_1e21_V_per_m2": 0.32, "asymmetry": 0, "Vzz_axis": "along c"}}}, "structure": {"cell": {"a": 2.972, "c": 15.659}, "sites": [["Pd", "1a", 0, 0, 0], ["Pd", "2g", 0, 0, 0.1909], ["Pd", "2g", 0, 0, 0.3815], ["Cu", "2h", 0.5, 0.5, 0.0955], ["Cu", "2h", 0.5, 0.5, 0.2865], ["Au", "1d", 0.5, 0.5, 0.5]], "relaxed_in": "r²SCAN", "starting_structure": "a calculated one from the Alexandria database"}, "ground_state": {"method": "r²SCAN", "program": "dft", "energy_above_hull_meV_per_atom": 5, "magnetic_order": "none"}, "notes_on_the_results": {"notes": ["The parameters are for atoms at rest. Velocities are for the γ ray of 77.3 keV. The splitting has the sign of eQVzz, for the ground level's tabulated quadrupole moment Q of +547 mb (Stone, IAEA, INDC(NDS)-0833, 2021).", "At Au the isomer shift comes out as +0.55 mm/s.", "By Löwdin's projections in the DFT code, Au's d orbitals hold 9.74 electrons, and dxy + dx²−y² − (dxz + dyz)/2 − dz² is 0.00, with z along the axis of Vzz. These counts move charge from anions to cations, so they compare only between sites with like neighbours, and to about 0.03 electron. A positive imbalance makes Vzz more positive, but uneven p orbitals, which aren't counted, often outweigh it.", "The isomer shift is against a source in Pt, from the density at the nucleus by a straight line that is fitted to the measured shifts of 12 sites. It misses those by nearly a fifth of their range, so the shift isn't given as a value."]}, "run_times": {"this_property": ["r²SCAN single point with electric field gradients (10 atoms, 2,904 k-points): 43 s on 4 vCPUs (Intel Xeon).", "r²SCAN single point with electric field gradients on a coarser k-mesh as a check (10 atoms, 1,350 k-points): 35 s on 4 vCPUs (Intel Xeon).", "r²SCAN single point (10 atoms, 676 k-points): 40 s on 4 vCPUs (AMD EPYC).", "Together these used 7.9 vCPU-minutes."]}}